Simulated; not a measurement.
{"series": "MoO(OH)*, on the clean faces of conductors", "what_changes": "the face", "about": "These values are gathered from the members' own records, and the series may have further members that aren't given here. A pair of members is compared in the methods that have both. The methods disagree on it if two put it in opposite orders, each by more than any stated margin, and it's otherwise too close to tell if one is within that margin. Signs are counted likewise. A percentage is null where the mean size is within the margin. Agreement between methods doesn't show that they're right.", "quantities": [{"quantity": "the energy of Mo(solid) + 2 H2O(g) → MoO(OH)* + 1.5 H2(g), in eV", "methods_and_checks": ["Plane-wave PAW DFT. rev-vdW-DF2 made the structures and vibrations, from starts that learned potentials proposed, and r²SCAN+rVV10, optB88-vdW and RPBE are single points on those structures. optB88-vdW is close kin to rev-vdW-DF2, so their agreement shows little, and RPBE has no dispersion, so it binds large fragments too weakly. A star marks what is adsorbed. Each fragment is alone in its cell on a clean face, where a film that grows is crowded and rough. Energies are electronic, with no zero-point energy unless they say so. Against 9 binding energies of H, O and small molecules on Ru, Rh and Ir, derived from measurements, the mean absolute error was 0.33 eV (29% of the mean size) in rev-vdW-DF2, 0.49 (43%) in r²SCAN+rVV10, 0.33 (29%) in optB88-vdW and 0.29 (25%) in RPBE. In rev-vdW-DF2, all of them were too strong. RPBE's error is mostly that of NH₃ and two alkanes, which it binds too weakly or not at all. In rev-vdW-DF2, 7 differences between them of over 0.2 eV (0.61 on average) were 25% off, and 100% had the right sign. So rev-vdW-DF2 missed our pass mark (0.2 eV and 25%, with differences under 50% off and 85% right in sign). Trends between faces are barely tested. No measured case had a halogen, a precursor or a large ligand, or was on Mo or a compound. In all 26 whole reactions that were checked against tabulated enthalpies (of metal halides, carbonyls and RuO₄), all four methods put the way from the gaseous precursor to the film too far uphill, by a mean 1.6 to 1.9 eV a molecule (47% to 57% of the mean size). Their spread doesn't show this error, and how it's shared among the steps is unknown."], "members": [{"member": "Mo(110)", "rev-vdW-DF2": -1.83, "r²SCAN+rVV10": -1.95, "optB88-vdW": -2.04, "RPBE": -1.04}, {"member": "Mo(111)", "rev-vdW-DF2": -2.96, "r²SCAN+rVV10": -3.19, "optB88-vdW": -3.11, "RPBE": -2.24}, {"member": "Mo(321)", "rev-vdW-DF2": -2.82, "r²SCAN+rVV10": -3.0, "optB88-vdW": -2.97, "RPBE": -2.03}, {"member": "Mo₃Si(110)", "rev-vdW-DF2": -1.36, "r²SCAN+rVV10": -1.34, "optB88-vdW": -1.52, "RPBE": -0.76}, {"member": "Mo₅Si₃(110)", "rev-vdW-DF2": -0.98, "r²SCAN+rVV10": -1.07, "optB88-vdW": -1.15, "RPBE": -0.47}, {"member": "hexagonal MoSi₂(10-11)", "rev-vdW-DF2": -1.81, "r²SCAN+rVV10": -1.94, "optB88-vdW": -2.07, "RPBE": -0.96}, {"member": "tetragonal MoSi₂(110)", "rev-vdW-DF2": -1.35, "r²SCAN+rVV10": -1.34, "optB88-vdW": -1.56, "RPBE": -0.68}, {"member": "tetragonal MoSi₂(112)", "note": "In DFT 1 of its 4 starts didn't stay whole, and the lowest of those became MoO* + OH*, so this minimum may be a high and short-lived one, whose energy is no guide to how strongly the face binds it.", "rev-vdW-DF2": -1.67, "r²SCAN+rVV10": -1.88, "optB88-vdW": -1.83, "RPBE": -1.27}, {"member": "β-Mo₂N(001)", "rev-vdW-DF2": -2.01, "r²SCAN+rVV10": -2.12, "optB88-vdW": -2.21, "RPBE": -1.17}], "agreement": {"margin": 0.05, "all methods but RPBE": {"on_each_member's_sign": {"agree": 9, "disagree": 0}, "on_each_pair's_order": {"agree": 34, "disagree": 0, "too_close_to_tell": 2}}, "all methods": {"on_each_member's_sign": {"agree": 9, "disagree": 0}, "on_each_pair's_order": {"agree": 31, "disagree": 3, "too_close_to_tell": 2}}, "r²SCAN+rVV10 against rev-vdW-DF2": {"on_each_member's_sign": {"agree": 9, "disagree": 0}, "on_each_pair's_order": {"agree": 34, "disagree": 0, "too_close_to_tell": 2}, "mean_difference": -0.116, "mean_absolute_difference_as_percent_of_the_mean_size": 6.6, "mean_absolute_difference_in_changes_between_members_as_percent_of_their_mean_size": 13.5}, "optB88-vdW against rev-vdW-DF2": {"on_each_member's_sign": {"agree": 9, "disagree": 0}, "on_each_pair's_order": {"agree": 34, "disagree": 0, "too_close_to_tell": 2}, "mean_difference": -0.186, "mean_absolute_difference_as_percent_of_the_mean_size": 9.9, "mean_absolute_difference_in_changes_between_members_as_percent_of_their_mean_size": 5.5}, "RPBE against rev-vdW-DF2": {"on_each_member's_sign": {"agree": 9, "disagree": 0}, "on_each_pair's_order": {"agree": 31, "disagree": 3, "too_close_to_tell": 2}, "mean_difference": 0.686, "mean_absolute_difference_as_percent_of_the_mean_size": 36.7, "mean_absolute_difference_in_changes_between_members_as_percent_of_their_mean_size": 23.9}}}]}